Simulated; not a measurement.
{"formula": "Bi3SbTe6", "space_group": "R-3m", "property": "a dopant's or impurity's charge states, levels and formation energy", "of": {"defect": "interstitial Li"}, "series": ["Guests between the atoms in Bi3SbTe6 (R-3m)", "Li between the atoms in different crystals"], "results": {"r²SCAN+rVV10": {"method": {"name": "r²SCAN+rVV10 supercell at one k-point, searched from several starting structures in PBEsol, corrected for its size, and set against HSE06's band edges, with the energies of the states that are stable or nearly so from a larger supercell of 120 atoms at four k-points", "program": "VASP 6.6.1 for the supercells and the alignment of the band edges, and our DFT code for the host's permittivities, gap in HSE06 and competing phases, with our own scripts for the search, the relaxations and the size correction", "known_error": "As it's run here, against 10 measured levels of interstitials (all in Si or Ge), this method was 0.08 eV off on average, or 7% of the gap (18% at worst), where guessing mid-gap is 27% off. Any that it didn't find in the gap (2) count as at its edge. That passed our mark. For impurities of all sorts it missed our pass mark in Ge, since it lacked over a fifth of the levels and it often mistook the change from one guest to another: 29 levels were 24% of the gap off on average, and mostly too high. The tests of the method as it's run here weren't blind: the calculation, and our rules for which values count, were refined after results on those cases had been seen, though nothing was fitted to them. Formation energies were checked only for 8 interstitial 3d metals in Si, and were 0.43 eV (16%) from measured ones on average, and mostly too low.", "formation_energies": "They are VASP's, all lowered by 0.01 eV, which is our DFT code's difference from it on single points at a charge of +1, each with its own elements. That is because VASP's PAW files here are lighter."}, "values": {"host_band_gap_in_HSE06_eV": 0.7, "stable_charges": [1, 0], "transition_levels": [{"charges": "+1/0", "rests_on": "a hydrogen-like model with r²SCAN's band mass", "above_valence_band_eV": 0.7, "below_conduction_band_eV": 0.0, "kind": "shallow donor"}], "formation_energy_with_fermi_level_at_valence_band_top_eV": {"+1": -0.04, "0": 0.65}, "formation_energy_with_fermi_level_in_mid_gap_eV": 0.31, "growth_for_these_energies": {"favours_the_defect": "most", "chemical_potentials_from_elements_at_0_K_eV": {"Li": -1.66}, "in_equilibrium_with": ["elemental Sb", "solid Sb₂Te₃ from the Materials Project", "solid Li₂Te from the Materials Project"]}}, "bader_charges": {"method": "Bader's partition of r²SCAN+rVV10's density in our DFT code, on VASP's structures and spins, in units of e. They are usually much smaller than formal charges.", "by_the_cell's_charge": {"+1": {"guest": 0.88, "nearest_neighbours": [{"element": "Sb", "count": 2, "mean_charge": 0.57, "in_the_perfect_crystal": 0.58}, {"element": "Te", "count": 6, "mean_charge": -0.51, "in_the_perfect_crystal": -0.39}]}}}, "second_code": {"method": "Our DFT code repeated the stable states in r²SCAN+rVV10 as single points on VASP's structures and spins, with its own PAW files and its own energies of the elements. It then searched each for a lower electronic state, with the spin free and the atoms held. The structures, the band edges, any change in a larger supercell and any hydrogen-like estimate are taken from the first calculation, so those aren't checked.", "formation_energy_from_the_elements_in_mid_gap": {"VASP_eV": -1.35, "dft_eV": -1.35, "difference_as_percent": -0.4}, "search_by_charge": {"+1": "It found no state more than 0.05 eV lower."}}}, "HSE06": {"method": {"name": "HSE06 supercell at one k-point, with the atoms relaxed from where r²SCAN+rVV10 left them after a search in PBEsol, and corrected for its size, with r²SCAN+rVV10's changes of energy in a larger supercell of 120 atoms at four k-points", "program": "Our DFT code, after the semilocal runs in VASP 6.6.1, with our own scripts for the search, the relaxations and the size correction", "known_error": "As it's run here, against 9 measured levels of interstitials (all in Si or Ge), this method was 0.13 eV off on average, or 12% of the gap (28% at worst), where guessing mid-gap is 26% off. Any that it didn't find in the gap (2) count as at its edge. That missed our pass mark, since it lacked over a fifth of the levels. It gave no value for 1 more. For impurities of all sorts it missed our pass mark in Ge, since it lacked over a fifth of the levels and it often mistook the change from one guest to another: 30 levels were 24% of the gap off on average, and mostly too high. The tests of the method as it's run here weren't blind: the calculation, and our rules for which values count, were refined after results on those cases had been seen, though nothing was fitted to them."}, "values": {"host_band_gap_eV": 0.72, "stable_charges": [1, 0], "transition_levels": [{"charges": "+1/0", "rests_on": "a hydrogen-like model with r²SCAN's band mass", "above_valence_band_eV": 0.72, "below_conduction_band_eV": 0.0, "kind": "shallow donor"}]}}, "DD-RSH-CAM": {"method": {"name": "DD-RSH-CAM supercell at one k-point, with the atoms relaxed from where r²SCAN+rVV10 left them after a search in PBEsol, and corrected for its size, with r²SCAN+rVV10's changes of energy in a larger supercell of 120 atoms at four k-points", "program": "Our DFT code, after the semilocal runs in VASP 6.6.1, with our own scripts for the search, the relaxations and the size correction", "known_error": "As it's run here, against 9 measured levels of interstitials (all in Si or Ge), this method was 0.23 eV off on average, or 20% of the gap (54% at worst), and mostly too high, where guessing mid-gap is 26% off. Any that it didn't find in the gap (2) count as at its edge. That missed our pass mark, since it lacked over a fifth of the levels. It gave no value for 1 more. For impurities of all sorts it missed our pass mark in Ge, since it lacked over a fifth of the levels and it often mistook the change from one guest to another: 30 levels were 23% of the gap off on average, and mostly too high. The tests of the method as it's run here weren't blind: the calculation, and our rules for which values count, were refined after results on those cases had been seen, though nothing was fitted to them."}, "values": {"host_band_gap_eV": 0.56, "stable_charges": [1, 0], "transition_levels": [{"charges": "+1/0", "rests_on": "a hydrogen-like model with r²SCAN's band mass", "above_valence_band_eV": 0.56, "below_conduction_band_eV": 0.0, "kind": "shallow donor"}]}}}, "agreement": "The functionals r²SCAN+rVV10, HSE06 and DD-RSH-CAM agree that this defect can turn positive (a donor level), and that it is stable at a charge of +1 and 0. A level counts here however deep it is, and needn't dope the crystal. The one level that can be compared is (+1/0): r²SCAN+rVV10, HSE06 and DD-RSH-CAM make it shallow by the same hydrogen-like model, and differ by under 1% of the gap. These results aren't independent: the hybrids start from r²SCAN+rVV10's structures and spins, or from each other's, and try no other charge, and r²SCAN+rVV10 takes HSE06's band edges.", "formation_energy_from_the_elements_in_mid_gap": {"about": "The guest comes from its element at 0 K, and any atom that it replaces returns to its own, so no compound limits their chemical potentials. The Fermi level is in the middle of HSE06's gap, and each method has its own lowest charge there. The elements have r²SCAN's structures and magnetic orders in each method, but for weak moments and moves worth under 0.05 eV, and any change that r²SCAN found in a larger supercell is added in each. Unless it's noted otherwise, the r²SCAN and rev-vdW-DF2 values are VASP's, shifted by our DFT code's difference from it on single points in r²SCAN. The HSE06 value comes from the same code and supercells as its levels, with no dispersion forces. The rev-vdW-DF2 value comes from single points in VASP on r²SCAN's structures and spins, at each charge within 0.5 eV of the lowest in r²SCAN. HSE06's and rev-vdW-DF2's formation energies haven't been checked against measurements.", "r²SCAN+rVV10": {"program": "VASP, shifted towards our DFT code", "charge": 1, "energy_eV": -1.35}, "HSE06": {"program": "our DFT code", "charge": 1, "energy_eV": -1.35, "by_charge_with_fermi_level_at_valence_band_top_eV": {"+1": -1.71}}, "rev-vdW-DF2": {"program": "VASP, shifted towards our DFT code", "charge": 1, "energy_eV": -1.22}, "agreement": {"on_the_sign": "they agree", "spread_eV": 0.13, "spread_as_percent_of_the_mean_size": 10}}, "explaining_quantities": {"about": "These are for the first supercell, and the charges that came out stable, except those whose energy is only an estimate. Each functional relaxes from the last one's structure, and stops once it's predicted to gain under 8 meV more (16 in r²SCAN, after its first step), so distances may be a few hundredths of an Å off its own minimum, or still the last one's. One k-point can split bonds that should be equal, by as much as 6% for a soft centre in a narrow gap, and so a splitting of that size doesn't show a real distortion. A guest's move off its site may be false too. Orbitals are Kohn–Sham ones at the supercell's one k-point, which misses the band edges, and count from that functional's own valence-band top with no correction for the cell's charge, so they aren't transition levels. The nearest atoms needn't all be bonded.", "host_band_edges_on_r²SCAN+rVV10's_structure_with_the_mean_potentials_aligned": {"r²SCAN+rVV10": {"valence_band_top_eV": 0.0, "conduction_band_bottom_eV": 0.53}, "HSE06": {"valence_band_top_eV": -0.16, "conduction_band_bottom_eV": 0.54}}, "host_static_permittivity_in_r²SCAN_principal_values": [25.4, 127.7, 127.7], "r²SCAN+rVV10": {"moments_and_shares": "within VASP's atomic spheres", "by_charge": {"+1": {"no_atom_moved_in_this_functional": true, "nearest_atoms_Å": {"Te": [2.9, 2.91, 2.91, 2.92, 2.93, 2.95], "Sb": [3.31, 3.33]}, "largest_move_of_a_host_atom_Å": 0.13, "the_cell's_moment_μB": 0, "highest_filled_orbital": {"eV": -0.42, "percent_on_the_guest": 0}, "lowest_empty_orbital": {"eV": 0.96, "percent_on_the_guest": 0}}}}, "HSE06": {"moments_and_shares": "Hirshfeld's and Voronoi's, in our DFT code", "by_charge": {"+1": {"nearest_atoms_Å": {"Te": [2.9, 2.9, 2.91, 2.91, 2.92, 2.93], "Sb": [3.33, 3.34]}, "largest_move_of_a_host_atom_Å": 0.14, "the_cell's_moment_μB": 0, "highest_filled_orbital": {"eV": -0.39, "percent_on_the_guest": 0}, "lowest_empty_orbital": {"eV": 1.22, "percent_on_the_guest": 1}}}}, "DD-RSH-CAM": {"moments_and_shares": "Hirshfeld's and Voronoi's, in our DFT code", "by_charge": {"+1": {"nearest_atoms_Å": {"Te": [2.89, 2.89, 2.9, 2.9, 2.91, 2.92], "Sb": [3.32, 3.34]}, "largest_move_of_a_host_atom_Å": 0.14, "the_cell's_moment_μB": 0, "highest_filled_orbital": {"eV": -0.43, "percent_on_the_guest": 0}, "lowest_empty_orbital": {"eV": 1.07, "percent_on_the_guest": 1}}}}}, "structure": {"host": {"relaxed_in": "r²SCAN+rVV10", "relaxed_by": "our DFT code", "cell": {"a": 8.738, "c": 31.27}, "sites": [["Bi", "18h", 0.1658, 0.8342, 0.7317], ["Sb", "6c", 0, 0, 0.3973], ["Te", "3a", 0, 0, 0], ["Te", "6c", 0, 0, 0.2124], ["Te", "9e", 0.5, 0, 0], ["Te", "18h", 0.162, 0.838, 0.5479]], "starting_structure": "an ordered model of a disordered alloy, made by putting other elements into a structure from the Materials Project or the Crystallography Open Database and relaxing it with the learned potential PET-OMat"}, "defect_in_r²SCAN+rVV10": {"supercell_vectors_Å": [[-4.369, -2.523, -10.423], [8.738, 5.045, -10.423], [0.0, -15.135, 0.0]], "the_16_nearest_atoms_from_the_guest_by_charge_Å": {"+1": [["Te", -2.14, 1.24, -1.52], ["Te", -0.02, 2.46, 1.54], ["Te", 0.01, -2.48, -1.52], ["Te", 2.14, -1.26, 1.54], ["Te", 2.17, 1.24, -1.52], ["Te", -2.17, -1.26, 1.54], ["Sb", 0.01, 0.0, -3.31], ["Sb", -0.02, -0.02, 3.33], ["Te", -0.01, 5.05, -1.38], ["Te", -4.37, 2.52, 1.4], ["Te", 4.37, -2.54, -1.38], ["Te", 4.38, 2.52, 1.39], ["Te", -4.38, -2.54, -1.37], ["Te", 0.0, -5.06, 1.4], ["Bi", -2.17, 3.81, -3.18], ["Bi", 2.22, -3.79, -3.18]]}}}, "notes": {"on all the methods": ["Charges from +3 to −1 were calculated, in a supercell of 60 atoms whose images lie 11.6 Å apart. There, at one mean-value k-point, away from Γ, VASP relaxed 51 defect structures with PBEsol, and then, with r²SCAN+rVV10, the best at each charge that the defect held. A relaxation stops, often at its first step in the second functional, once it is predicted to gain under 4 meV more in the first or 8 meV in the second (16 after its first step), and that gain is counted. One that runs out of steps may have up to 50 meV left. The size correction (after Kumagai and Oba) uses a static permittivity of 25 to 128 by axis. Of the structures in PBEsol, 24 began from random places, at a charge of +1. An earlier best structure at each such charge was also relaxed further in PBEsol, towards a tolerance of 0.2 meV. Where PBEsol left other forms near the best there, the lowest few were relaxed in r²SCAN+rVV10 too. That stage found no clearly lower state that is counted.", "Only its likeliest places and some random ones were calculated, so a lower one may have been missed.", "A guest that takes a host atom's site, and leaves that atom between the others, can count as this defect too, but the search often misses such forms. The values aren't compared with those of the two as separate defects, which may cost less.", "Only the nearest neighbours are listed, so longer bonds may be left out.", "Every value leaves out spin–orbit coupling, which in r²SCAN+rVV10 narrows the host's gap by 0.46 eV (84%).", "The host was relaxed with its symmetry kept. On a coarser k-mesh that both codes took, VASP's gap with the supercell's PAW files differs from our DFT code's in HSE06 by −0.063 eV (−9.0%), and in DD-RSH-CAM by −0.051 eV (−9.0%). The conduction-band bottom is set by our DFT code's gap, so depths below it from VASP's cells would change by as much against VASP's own.", "DD-RSH-CAM's share of exact exchange comes from the electronic permittivity in r²SCAN, and wasn't made self-consistent. Fitted to the screening in the random-phase approximation on r²SCAN's bands, its inverse range is 1.16 Å⁻¹.", "Spin–orbit coupling closes the host's gap in r²SCAN, or nearly does, and may invert its bands, so that gap's change may understate how far the edges move.", "The search can still miss a lower structure. In 91 settled defects of a random sample, twelve further random starting structures at each charge that they held lowered the least energy at some Fermi level by over 0.1 eV in 11, in r²SCAN's first supercell. The median of those falls was 0.4 eV (17% of the gap), and the largest 1.9 eV. Counting unstable charges too, 27 of 424 states fell by over 0.1 eV. This record's search had one more round than was tested there, and how often that still misses a structure wasn't measured.", "To scale any error here, 0.1 eV is 14% of this crystal's gap in HSE06. The tests and other runs of ours that the methods' notes cite mostly used earlier builds of the programs."], "on r²SCAN+rVV10": ["Aligned by the mean electrostatic potential, HSE06's valence-band top lies 0.16 eV below r²SCAN+rVV10's, and its conduction-band bottom level with r²SCAN+rVV10's, whose gap is 0.53 eV with the supercell's settings. Unless it is said below, a deep level stays put while those edges move, so its depth changes by that edge's shift.", "With r²SCAN+rVV10, VASP also relaxed the states that are stable or nearly so in a larger supercell, of 120 atoms whose images lie 16.9 Å apart, and corrected them likewise. That changed their energies by −0.01 eV at +1. In that cell they and the perfect crystal were last relaxed with four k-points in place of one, which by itself changed their energies by up to 0.01 eV. The results include those changes, while the structures are the first cell's. Any other charge takes the change of the nearest one that was repeated. Counting from the valence-band top, the first cell alone gave (+1/0) shallow, under 0.01 eV from the conduction-band bottom by a hydrogen-like model.", "The level (+1/0) is shallow: no deeper state of its electron was found by a search that began in PBEsol, and a hydrogen-like model with a calculated band mass of 0.19 free-electron masses binds it by under 0.01 eV.", "At a charge of +1, it has 6 Te at 2.90 to 2.95 Å and 2 Sb at 3.32 Å.", "These energies put the crystal 1 meV per atom above its competing phases of other formulas, which is within the functional's error, so it is taken as level with them, which narrows the chemical potentials' range or fixes them. From its element at 0 K, whatever else that would form, it costs 1.66 eV less.", "With the Fermi level less than 0.04 eV above the valence-band top its energy is below zero, so it would form until it had pushed the Fermi level back.", "The chemical potentials rest on energies at 0 K in r²SCAN+rVV10, by our DFT code, of the elements, the host and any competing phases, each relaxed within its symmetry and searched for lower magnetic states in small cells. Those phases were picked from lists of known and predicted crystals by earlier calculations and learned potentials' estimates, so one may have been missed. Unmeasured cells that seem to be only the host with a little of the guest weren't counted."], "on HSE06": ["Our DFT code then relaxed the perfect cell and two of the defect's structures in HSE06, on the same lattice but without dispersion forces. The perfect cell's atoms moved by up to 0.04 Å, which gained 0.05 eV, and the defect's structures were given the same moves beforehand. The valence-band top and the gap of 0.72 eV are HSE06's by our DFT code for the crystal's own cell, whose atoms were relaxed likewise, but on a k-mesh and with its symmetry kept. That widened the gap by 0.02 eV.", "At each structure's end our DFT code searched for a lower electronic state, with the net spin free. The atoms were held in that search, so it can miss a state that is lower only once they have moved. For the states that count it found none more than 0.03 eV lower.", "With r²SCAN+rVV10, VASP also relaxed the states that are stable or nearly so in a larger supercell, of 120 atoms whose images lie 16.9 Å apart, and corrected them likewise. That changed their energies by −0.01 eV at +1. In that cell they and the perfect crystal were last relaxed with four k-points in place of one, which by itself changed their energies by up to 0.01 eV. HSE06 wasn't run in that cell, and its energies at those charges are given the same changes. Any other charge takes the change of the nearest one that was repeated.", "As the Fermi level rises through the gap, the defect's charge goes from +1 to 0. (+1/0) is shallow: no deeper state of its electron was found, and a hydrogen-like model with a calculated band mass of 0.19 free-electron masses binds it by under 0.01 eV. No negative state was found to be stable in the gap.", "Counting from the valence-band top, the study from r²SCAN+rVV10's energies, in HSE06's gap of 0.70 eV on r²SCAN's structure, has (+1/0) shallow, under 0.01 eV from the conduction-band bottom by a hydrogen-like model.", "At a charge of +1, it has 6 Te at 2.90 to 2.93 Å and 2 Sb at 3.33 Å.", "In HSE06 some of the charge is in a band at a charge of 0, so that state is left out.", "The defect's own relaxation in HSE06 gained 0.01 eV at +1.", "These further numbers aren't settled. A state at a charge of 0 isn't counted, since some of the charge is in a band. If it is counted, then by HSE06's own states, at +1 and 0, (+1/0) lies 0.41 eV inside the conduction band. The energy of so spread an electron depends on the cell. At its one k-point, the perfect crystal's lowest empty level lies 0.51 eV above the conduction-band bottom, and the electron gains up to 0.06 eV by exchange with itself.", "A shallow level's depth isn't the hybrid's own, since the model takes the mass and permittivity that the study in r²SCAN used."], "on DD-RSH-CAM": ["Our DFT code then relaxed the perfect cell and two of the defect's structures in DD-RSH-CAM, on the same lattice but without dispersion forces. The perfect cell's atoms moved by up to 0.02 Å, which gained 0.01 eV, and the defect's structures were given the same moves beforehand. The valence-band top and the gap of 0.56 eV are DD-RSH-CAM's by our DFT code for the crystal's own cell, whose atoms were relaxed likewise, but on a k-mesh and with its symmetry kept. That hardly changed the gap. DD-RSH-CAM's share of exact exchange falls from 100% at short range to 4% at long range, which is the inverse of the crystal's electronic permittivity, and is half way between at 0.4 Å.", "At each structure's end our DFT code searched for a lower electronic state, with the net spin free. The atoms were held in that search, so it can miss a state that is lower only once they have moved. For the states that count it found none more than 0.03 eV lower.", "With r²SCAN+rVV10, VASP also relaxed the states that are stable or nearly so in a larger supercell, of 120 atoms whose images lie 16.9 Å apart, and corrected them likewise. That changed their energies by −0.01 eV at +1. In that cell they and the perfect crystal were last relaxed with four k-points in place of one, which by itself changed their energies by up to 0.01 eV. DD-RSH-CAM wasn't run in that cell, and its energies at those charges are given the same changes. Any other charge takes the change of the nearest one that was repeated.", "As the Fermi level rises through the gap, the defect's charge goes from +1 to 0. (+1/0) is shallow: no deeper state of its electron was found, and a hydrogen-like model with a calculated band mass of 0.19 free-electron masses binds it by under 0.01 eV. No negative state was found to be stable in the gap.", "Counting from the valence-band top, the study from r²SCAN+rVV10's energies, in HSE06's gap of 0.7 eV, has (+1/0) shallow, under 0.01 eV from the conduction-band bottom by a hydrogen-like model.", "At a charge of +1, it has 6 Te at 2.89 to 2.92 Å and 2 Sb at 3.33 Å.", "In DD-RSH-CAM some of the charge is in a band at a charge of 0, so that state is left out.", "The defect's own relaxation in DD-RSH-CAM gained 0.00 eV at +1.", "These further numbers aren't settled. A state at a charge of 0 isn't counted, since some of the charge is in a band. If it is counted, then by DD-RSH-CAM's own states, at +1 and 0, (+1/0) lies 0.40 eV inside the conduction band. The energy of so spread an electron depends on the cell. At its one k-point, the perfect crystal's lowest empty level lies 0.51 eV above the conduction-band bottom, and the electron gains up to 0.06 eV by exchange with itself.", "A shallow level's depth isn't the hybrid's own, since the model takes the mass and permittivity that the study in r²SCAN used."]}, "run_times": ["HSE06 single point, with a search for lower states, in our DFT code (60 atoms): 311 s on 8 vCPUs (AMD EPYC).", "HSE06 relaxation, with a search for lower states, in our DFT code, 3 runs (60 to 61 atoms): 367 to 1,102 s each on 8 vCPUs (AMD EPYC).", "HSE06 band edges of the host in our DFT code (20 atoms): 23 s on 16 vCPUs (AMD EPYC).", "HSE06 relaxation of the host's own cell in our DFT code (20 atoms): 63 s on 8 vCPUs (AMD EPYC).", "HSE06 band edges of the host in our DFT code (20 atoms): 155 s on 8 vCPUs (Intel Xeon).", "DD-RSH-CAM single point, with a search for lower states, in our DFT code (60 atoms): 458 s on 8 vCPUs (AMD EPYC).", "DD-RSH-CAM relaxation, with a search for lower states, in our DFT code, 3 runs (60 to 61 atoms): 243 to 899 s each on 8 vCPUs (AMD EPYC, Intel Xeon).", "DD-RSH-CAM band edges of the host in our DFT code (20 atoms): 44 s on 16 vCPUs (AMD EPYC).", "DD-RSH-CAM relaxation of the host's own cell in our DFT code (20 atoms): 223 s on 8 vCPUs (Intel Xeon).", "DD-RSH-CAM band edges of the host in our DFT code (20 atoms): 134 s on 8 vCPUs (Intel Xeon).", "HSE06 single point of a reference in our DFT code (1 atoms): 7 s on 8 vCPUs (AMD EPYC).", "r²SCAN+rVV10 single point, with a search for lower states, in our DFT code, 2 runs (60 to 61 atoms): 53 to 91 s each on 8 vCPUs (AMD EPYC).", "r²SCAN+rVV10 single point of a reference in our DFT code (1 atoms): 7 s on 8 vCPUs (Intel Xeon)."]}